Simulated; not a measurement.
{"formula": "Ba2BiNbO6", "space_group": "R-3", "property": "band gap", "method": {"name": "HSE06, without phonons or spin–orbit coupling, but for the values that name the coupling", "program": "dft", "known_error": "In our tests on 25 oxides of early transition metals to which it gave 2 to 4 eV, HSE06 missed the measured gap, mostly an edge of absorption, by 0.4 eV on average, and was usually too wide."}, "notes": ["The change that spin–orbit coupling makes to the gap is from HSE06 made self-consistent with it.", "Coordinates of k are in the reciprocal axes of the conventional cell."], "structure": {"cell": {"a": 6.095, "c": 14.709}, "sites": [["Ba", "6c", 0, 0, 0.2512], ["Bi", "3a", 0, 0, 0], ["Nb", "3b", 0, 0, 0.5], ["O", "18f", 0.0297, 0.4612, 0.2446]], "relaxed_in": "r²SCAN", "starting_structure": "a calculated one from the Materials Project"}, "values": {"band_gap_eV": 3.15, "gap_type": "indirect", "valence_top_at": "zone-boundary point k = (0, 0, 1.5)", "conduction_bottom_at": "zone-boundary point k = (0.5, 0, 0.5)", "least_direct_gap_eV": 3.18, "least_direct_gap_at": "zone-boundary point k = (0.5, 0, 0.5)", "band_gap_with_spin_orbit_eV": 2.74, "gap_type_with_spin_orbit": "indirect, but nearly direct", "least_direct_gap_with_spin_orbit_eV": 2.77}, "measured": ["Measured on Ba2BiNbO6 (double perovskite, R-3): band gap 2.8 eV (film, 300 K, UV-vis-NIR absorption).", "Measured on Ba2BiNbO6 (double perovskite, R-3): smallest direct gap 3.24 eV (film, UV-vis transmission and reflection)."], "ground_state": {"method": "r²SCAN", "program": "dft", "energy_above_hull_meV_per_atom": 22, "band_gap_eV": 2.43, "band_gap_with_spin_orbit_eV": 2.08, "magnetic_order": "none"}, "run_times": {"this_property": ["HSE06 single point with band energies, 2 runs (10 atoms, bands at 2 k-points): 6 s (3×3×3 k-mesh) and 11 s (4×4×4 k-mesh) on 16 vCPUs (AMD EPYC).", "HSE06+SOC single point with band energies (10 atoms, 3×3×3 k-mesh, bands at 2 k-points): 3.2 min on 16 vCPUs (Intel Xeon).", "Together these used 55 vCPU-minutes."]}}